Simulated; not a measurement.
{"formula": "SrPdAl4", "space_group": "Cmcm", "property": "electric field gradients and quadrupole couplings", "method": {"name": "r²SCAN", "program": "our DFT code", "known_error": "In our tests on 74 crystals, 83 quadrupole couplings of various elements lay typically 10% from the measured ones, and within 25% four times in five, though small ones can be far off."}, "notes": ["The gradients are for atoms at rest. Vzz is the tensor's principal value of largest size. A coupling is the size of eQVzz/h, for the isotope's tabulated quadrupole moment Q (Stone, IAEA, INDC(NDS)-0833, 2021). A site's number counts its element's sites in the structure's order.", "The gradient at Pd is what is left of large parts that cancel. In our repeats of gradients over 0.3 × 10²¹ V/m² that passed our other checks, our DFT code's and VASP's sizes differed by over a quarter at 3 of 36 sites of Pd and 12 of 55 of Pt."], "caution": "Some of these results are doubtful; see the notes after them.", "structure": {"cell": {"a": 4.279, "b": 16.192, "c": 6.858}, "sites": [["Sr", "4c", 0, 0.3812, 0.25], ["Pd", "4c", 0, 0.724, 0.25], ["Al", "4a", 0, 0, 0], ["Al", "4c", 0, 0.574, 0.25], ["Al", "8f", 0, 0.1868, 0.0561]], "relaxed_in": "r²SCAN", "starting_structure": "a calculated one from the Alexandria database"}, "values": {"sites": {"Sr": {"Vzz_1e21_V_per_m2": 4.66, "asymmetry": 0.32, "isotope": "87Sr", "quadrupole_coupling_size_MHz": 34.4, "highest_NQR_line_MHz": 5.68}, "Pd": {"Vzz_1e21_V_per_m2": 1.97, "asymmetry": 0.94, "isotope": "105Pd", "quadrupole_coupling_size_MHz": 31.5, "highest_NQR_line_MHz": 8.41}, "Al1": {"Vzz_1e21_V_per_m2": 1.41, "asymmetry": 1.0, "isotope": "27Al", "quadrupole_coupling_size_MHz": 4.98, "highest_NQR_line_MHz": 1.32}, "Al2": {"Vzz_1e21_V_per_m2": -3.15, "asymmetry": 0.01, "Vzz_axis": "along b (towards a neighbouring Pd)", "isotope": "27Al", "quadrupole_coupling_size_MHz": 11.1, "highest_NQR_line_MHz": 3.34}, "Al3": {"Vzz_1e21_V_per_m2": 2.01, "asymmetry": 0.88, "Vzz_axis": "along b", "isotope": "27Al", "quadrupole_coupling_size_MHz": 7.14, "highest_NQR_line_MHz": 1.93}}}, "ground_state": {"method": "r²SCAN", "program": "our DFT code", "energy_above_hull_meV_per_atom": 67, "magnetic_order": "none"}, "notes_on_the_results": {"notes": ["By Löwdin's projections, Al1's p orbital along the axis of Vzz holds 0.62 electrons, and the two across it 0.71 each on average; Al2's p orbital along the axis of Vzz holds 0.78 electrons, and the two across it 0.61 each on average; Al3's p orbital along the axis of Vzz holds 0.65 electrons, and the two across it 0.75 each on average. These counts move charge from anions to cations, so they compare only between sites with like neighbours, and to about 0.03 electron. In our tests an imbalance of under 0.2 electron followed the gradient poorly.", "At Sr and Pd, a coarser mesh of k-points may change the gradient by up to a quarter, or by 0.04 × 10²¹ V/m² where it is small.", "Where the asymmetry is near 1, Vzz's sign and axis say little."]}, "run_times": {"this_property": ["Our DFT code, r²SCAN single point with electric field gradients (12 atoms, 750 k-points): 7 s on 16 vCPUs (AMD EPYC).", "Our DFT code, r²SCAN single point with electric field gradients (12 atoms, 360 k-points): 21 s on 4 vCPUs (Intel Xeon).", "Our DFT code, r²SCAN single point (12 atoms, 360 k-points): 32 s on 4 vCPUs (Intel Xeon).", "Together these used 5.4 vCPU-minutes."]}}